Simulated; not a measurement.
{"formula": "Ni15Ti4O24", "space_group": "P-3m1", "property": "electric field gradients and quadrupole couplings", "method": {"name": "r²SCAN+U (U = 2.4 eV on Ni and 1.4 eV on Ti)", "program": "our DFT code", "known_error": "In our tests on 74 crystals, none a known magnet or with a U, 83 quadrupole couplings lay typically 10% from the measured ones, but small ones can be far off, and in four salts with nearly degenerate d orbitals Fe's Mössbauer splittings were mostly 1.6 to 3 times too large."}, "notes": ["The gradients are for atoms at rest. Vzz is the tensor's principal value of largest size. A coupling is the size of eQVzz/h, for the isotope's tabulated quadrupole moment Q (Stone, IAEA, INDC(NDS)-0833, 2021). A site's number counts its element's sites in the structure's order.", "The gradients are those of the magnetic state, whose order, uneven filling of the orbitals or slight distortion can give a site a gradient or an asymmetry that the structure's symmetry forbids. Where it makes a site's atoms differ, the largest is given. An NQR line leaves out the hyperfine field of that order, which would split it.", "The remaining notes are on the crystal's structure and ground state.", "In our tests on oxides of divalent Mn or Ni, the gap in r²SCAN with a U was mostly too narrow, by up to 1.8 eV.", "r²SCAN+U can choose the wrong magnetic order, or give one to a crystal that really has none."], "caution": "Some of these results are doubtful; see the notes after them.", "values": {"sites": {"Ni1": {"Vzz_1e21_V_per_m2": -0.064, "asymmetry": 0.0, "isotope": "61Ni", "quadrupole_coupling_size_MHz": 0.249, "highest_NQR_line_MHz": 0.124}, "Ni2": {"Vzz_1e21_V_per_m2": -0.36, "asymmetry": 0.0, "isotope": "61Ni", "quadrupole_coupling_size_MHz": 1.41, "highest_NQR_line_MHz": 0.707}, "Ni3": {"Vzz_1e21_V_per_m2": -1.42, "asymmetry": 0.27, "isotope": "61Ni", "quadrupole_coupling_size_MHz": 5.57, "highest_NQR_line_MHz": 2.82}, "Ni4": {"Vzz_1e21_V_per_m2": 0.66, "asymmetry": 0.55, "isotope": "61Ni", "quadrupole_coupling_size_MHz": 2.59, "highest_NQR_line_MHz": 1.36}, "Ni5": {"Vzz_1e21_V_per_m2": -0.23, "asymmetry": 0.35, "isotope": "61Ni", "quadrupole_coupling_size_MHz": 0.903, "highest_NQR_line_MHz": 0.461}, "Ti1": {"Vzz_1e21_V_per_m2": 0.33, "asymmetry": 0.0, "Vzz_axis": "along c (towards a neighbouring O)", "isotope": "49Ti", "quadrupole_coupling_size_MHz": 1.95, "highest_NQR_line_MHz": 0.418}, "Ti2": {"Vzz_1e21_V_per_m2": 0.47, "asymmetry": 0.0, "Vzz_axis": "along c (towards a neighbouring O)", "isotope": "49Ti", "quadrupole_coupling_size_MHz": 2.8, "highest_NQR_line_MHz": 0.599}, "O1": {"Vzz_1e21_V_per_m2": 1.86, "asymmetry": 0.0, "isotope": "17O", "quadrupole_coupling_size_MHz": 1.15, "highest_NQR_line_MHz": 0.346}, "O2": {"Vzz_1e21_V_per_m2": -0.47, "asymmetry": 0.0, "isotope": "17O", "quadrupole_coupling_size_MHz": 0.29, "highest_NQR_line_MHz": 0.087}, "O3": {"Vzz_1e21_V_per_m2": 2.04, "asymmetry": 0.0, "isotope": "17O", "quadrupole_coupling_size_MHz": 1.26, "highest_NQR_line_MHz": 0.378}, "O4": {"Vzz_1e21_V_per_m2": 5.84, "asymmetry": 0.0, "isotope": "17O", "quadrupole_coupling_size_MHz": 3.62, "highest_NQR_line_MHz": 1.08}, "O5": {"Vzz_1e21_V_per_m2": 1.82, "asymmetry": 0.08, "isotope": "17O", "quadrupole_coupling_size_MHz": 1.13, "highest_NQR_line_MHz": 0.338}, "O6": {"Vzz_1e21_V_per_m2": 1.53, "asymmetry": 0.15, "isotope": "17O", "quadrupole_coupling_size_MHz": 0.947, "highest_NQR_line_MHz": 0.283}}}, "structure": {"cell": {"a": 5.904, "c": 14.375}, "sites": [["Ni", "1a", 0, 0, 0], ["Ni", "2d", "1/3", "2/3", 0.3324], ["Ni", "3e", 0.5, 0, 0], ["Ni", "3f", 0.5, 0, 0.5], ["Ni", "6i", 0.1648, 0.8352, 0.1665], ["Ti", "2c", 0, 0, 0.3759], ["Ti", "2d", "1/3", "2/3", 0.7117], ["O", "2c", 0, 0, 0.2483], ["O", "2d", "1/3", "2/3", 0.0831], ["O", "2d", "1/3", "2/3", 0.5832], ["O", "6i", 0.1503, 0.8497, 0.9252], ["O", "6i", 0.1703, 0.8297, 0.4174], ["O", "6i", 0.4965, 0.5035, 0.247]], "relaxed_in": "r²SCAN+U (U = 2.4 eV on Ni and 1.4 eV on Ti)", "starting_structure": "a calculated one from the Materials Project"}, "ground_state": {"method": "r²SCAN+U", "program": "our DFT code", "energy_above_hull_meV_per_atom": 0, "magnetic_order": "ferrimagnetic"}, "notes_on_the_results": {"notes": ["The gradient at Ni1, Ni2, Ni3, Ni4 and Ni5 is less sure than the known error says. In our repeats of gradients over 0.3 × 10²¹ V/m² that passed our other checks, our DFT code's and VASP's sizes differed by over a quarter at 17 of 48 sites of Ni and 12 of 44 of Ir, against 4% of all others."]}, "run_times": {"this_property": ["Our DFT code, r²SCAN+U single point with electric field gradients (43 atoms, 196 k-points, spin-polarised): 2.1 min on 16 vCPUs (AMD EPYC)."]}}